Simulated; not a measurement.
{"formula": "Ag2HgSn2Br6", "space_group": "P-1", "property": "orbital make-up of the electronic states", "method": {"name": "r²SCAN+rVV10, with Löwdin's projections of the states", "program": "our DFT code", "known_error": "In our tests on 61 crystals, our DFT code and VASP agreed within 0.05 eV on a centre and 1 point on a share nine times in ten, but another choice of orbitals often changes a share by 10 to 60% of itself, and typically moves a centre by 0.1 eV, or by 0.3 for an early metal's d and 0.7 for a metal's p."}, "notes": ["Our DFT code projects the states on free atoms' orbitals, made orthogonal by Löwdin's method, and our own script averages over energy, so counts and shares are approximate.", "A shell's centre is the mean energy of the middle 80% of its filled states, over all its element's atoms, and its marks are the means around their 10% and 90% points. Its count includes its share of the bonds, so a formally empty shell has one too.", "Energies are from the valence-band top, and states are counted down to −12 eV, or −17 for Hg 5d, Sn 5s, Sn 5p and Br 4p. A shell may have gaps between its marks, so its centre is a mean and needn't be a level. Weight in a distant band can pull a mark far out, and the centre too.", "The shares of the highest filled and the lowest empty state are means over any states that are degenerate with them. Those within 0.3 eV can differ, since a flatter band nearby can outweigh that state.", "These states are calculated without spin–orbit coupling, which would split Br 4p, Hg 5d and Sn 5p.", "The remaining notes are on the crystal's structure and ground state.", "r²SCAN+rVV10 puts Cu's and Ag's filled d levels too high, so such a compound's gap is typically 1 to 2 eV too narrow, and can close."], "caution": "Some of these results are doubtful; see the notes after them.", "structure": {"cell": {"a": 7.235, "b": 6.877, "c": 7.008, "alpha": 94.1, "beta": 70.97, "gamma": 77.99}, "sites": [["Ag", "2i", 0.0813, 0.7657, 0.6056], ["Hg", "1a", 0, 0, 0], ["Sn", "2i", 0.3311, 0.2971, 0.944], ["Br", "2i", 0.0229, 0.4242, 0.7364], ["Br", "2i", 0.3004, 0.9676, 0.3591], ["Br", "2i", 0.4646, 0.6104, 0.7753]], "relaxed_in": "r²SCAN+rVV10", "starting_structure": "a calculated one from the Alexandria database"}, "values": {"filled_shells": {"Ag 4d": {"electrons_per_atom": 9.9, "centre_eV": -2.75, "lower_mark_eV": -4.0, "upper_mark_eV": -1.3}, "Hg 5d": {"electrons_per_atom": 10.0, "centre_eV": -5.47, "lower_mark_eV": -5.8, "upper_mark_eV": -5.1}, "Sn 5s": {"electrons_per_atom": 1.9, "centre_eV": -5.37, "lower_mark_eV": -7.8, "upper_mark_eV": -0.6}, "Sn 5p": {"electrons_per_atom": 1.6, "centre_eV": null, "lower_mark_eV": null, "upper_mark_eV": -1.4}, "Br 4p": {"electrons_per_atom": 5.4, "centre_eV": -2.6, "lower_mark_eV": -4.6, "upper_mark_eV": -0.9}}, "shares_within_0.3_eV_of_the_valence_band_top_percent": {"Br 4p": 47, "Ag 4d": 17, "Sn 5s": 13, "Sn 5p": 2, "the rest": 22}, "shares_within_0.3_eV_of_the_conduction_band_bottom_percent": {"Sn 5p": 40, "Br 4p": 12, "Ag 4d": 2, "the rest": 45}, "shares_of_the_highest_filled_state_percent": {"Br 4p": 42, "Ag 4d": 19, "Sn 5s": 9, "the rest": 30}, "shares_of_the_lowest_empty_state_percent": {"Sn 5p": 40, "Br 4p": 10, "Ag 4d": 3, "the rest": 47}}, "ground_state": {"method": "r²SCAN+rVV10", "program": "our DFT code", "energy_above_hull_meV_per_atom": 56, "magnetic_order": "none"}, "notes_on_the_results": {"notes": ["Part of Sn 5p lies far down, among the s bands, which pull its lower mark down to −13.5 eV, and can pull its centre too, which comes out at −4.22 eV, so neither is given as a value.", "The rest of the states lies in shells that aren't named, such as most elements' outer s, or in no orbital, as between the atoms. At the conduction-band bottom it is so large that the named shells are a poor description. Most metals' empty p shells aren't projected on, so their neighbours' counts and shares take in part of that weight.", "The remaining notes are on the crystal's structure and ground state.", "The crystal's relaxation moved far from the starting structure."]}, "run_times": {"this_property": ["Our DFT code, r²SCAN+rVV10 single point with density of states (11 atoms, 4×4×4 k-mesh, 9×9×9 k-mesh for the density of states): 54 s on 16 vCPUs (Intel Xeon)."]}}